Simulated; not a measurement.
{"formula": "Mg2HgS3", "space_group": "Fdd2", "property": "effective masses", "method": {"name": "r²SCAN without spin–orbit coupling or phonons, as the bare bands' conductivity masses, averaged over each edge's carriers at 300 K", "program": "The DFT code and BoltzTraP2 26.3.1", "known_error": "In our tests against HSE06 with spin–orbit coupling, r²SCAN's mean masses were 8% off for the electrons of 12 semiconductors and 13% off for the holes of nine, which were mostly too light."}, "notes": ["A carrier's mass is the harmonic mean over directions.", "The distance to the next band is the least at one k-point, among the states within 0.1 eV of the edge.", "The remaining notes are on the crystal's structure and ground state.", "The gap in r²SCAN is typically 20 to 30% too narrow, by our tests."], "values": {"electron_mass_mₑ": 0.28, "electron_masses_by_direction_mₑ": {"along a": 0.25, "along c": 0.29, "along b": 0.3}, "electron_density_of_states_mass_mₑ": 0.27, "effective_density_of_conduction_states_at_300_K_per_cm3": 3.5e+18, "conduction_bottom_at": "Γ", "distance_to_the_next_conduction_band_eV": 0.92, "hole_mass_mₑ": 1.5, "hole_masses_by_direction_mₑ": {"along a": 0.84, "along c": 1.6, "along b": 8.3}, "hole_density_of_states_mass_mₑ": 2.3, "effective_density_of_valence_states_at_300_K_per_cm3": 8.6e+19, "valence_top_at": "Γ", "distance_to_the_next_valence_band_eV": 0.0}, "structure": {"cell": {"a": 8.116, "b": 24.353, "c": 11.504}, "sites": [["Mg", "8a", 0, 0, 0], ["Mg", "8a", 0, 0, 0.4986], ["Mg", "16b", 0.0015, 0.1657, 0.4978], ["Hg", "16b", 0.0004, 0.3312, 0.4989], ["S", "16b", 0, 0.2455, 0.3684], ["S", "16b", 0.0102, 0.0811, 0.875], ["S", "16b", 0.0092, 0.4173, 0.8775]], "relaxed_in": "r²SCAN", "starting_structure": "a calculated one from the Alexandria database"}, "ground_state": {"method": "r²SCAN", "program": "dft", "energy_above_hull_meV_per_atom": 34, "magnetic_order": "none"}, "run_times": {"this_property": ["r²SCAN single point with band energies, 6 runs (24 atoms, 25 k-points): from 18 s (bands at 26 k-points) to 80 s (bands at 320 k-points) on 16 vCPUs (AMD EPYC), summing to 5.2 min.", "BoltzTraP2, band interpolation and Boltzmann transport (24 atoms, 7 bands, 615 irreducible k-points): 12 s on 4 vCPUs (AMD EPYC).", "Together these used 84 vCPU-minutes."]}}